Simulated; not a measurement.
{"step": "ScI* → Sc* + I*", "covered_by": "N*, 14 in the cell, or 12.1 a nm²", "face": "Al₃Sc(111)", "about": "Part of a network of reactions for the thermal atomic layer deposition of Al3Sc on itself. The slab was cut from the crystal at rev-vdW-DF2's lattice (a = 4.094 Å), and is 7.3 Å thick, with its lowest 50% of atoms held and Al and Sc outermost. In rev-vdW-DF2 it had the lowest surface energy of 9 endings of 5 low-index faces that aren't polar, each in its smallest cell, at chemical potentials midway between those of the film's equilibria with its two neighbouring solids. In rev-vdW-DF2's tests of this slab with Cl, CO and an adatom, a finer k-mesh than the energies' moved an energy of adsorption by up to 0.03 eV (2.3%), a wider cell (where the site was the same) by 0.04 eV (2.8%), and more held layers by 0.11 eV (7.6%), where the percentages are of those energies' mean size.", "method": "Plane-wave PAW DFT in our DFT code. rev-vdW-DF2 made the structures and vibrations, from starts that learned potentials proposed, and r²SCAN+rVV10, optB88-vdW and RPBE are single points on those structures. optB88-vdW is close kin to rev-vdW-DF2, so their agreement shows little. RPBE has no dispersion, so it binds large fragments too weakly, to the slab and to each other. A star marks what is adsorbed. Energies are electronic, with no zero-point energy unless they say so. PET-MAD ran with D3 dispersion. The slab is Al48Sc16, with its lowest 32 atoms held, in a cell of 1.16 nm² by 22.5 Å, with a dipole correction. Its k-mesh is 2×2 shifted for structures and 3×3 shifted for energies, which are extrapolated from a Gaussian smearing of 0.2 eV. Each energy had a search for lower electronic states. rev-vdW-DF2's also tested for a magnet, and the other methods have spin only where it found one. In a bond or a structure the slab's atoms are marked (s) and the layer's (l), and z is from the slab's highest atom under the layer alone. Atoms count as bonded within 1.22 times the sum of their covalent radii plus 0.1 Å, and hollows of different stacking aren't told apart. Wavenumbers are with the slab held still, so by the reduced mass the stretch of a bond to one of its atoms is too low, by up to about half where that atom is much the lighter. The layer is held still too, so the stretch of a heavy atom's bond to one of its light atoms can be several times too low. The layer's copies are spectators, and whatever the equation names is added to them. Every structure has that same count, which stay whole on the slab but are arranged anew, and its energy is taken against the layer alone, as its own search arranged it, which needn't be the lowest way. What is added can squeeze the spectators into the rest of a small cell, which can cost more than on a wide face at this coverage. Only a metal atom that is added, bare or in a complex, may bond to spectators, and not if one of its ligands is their like. Any other bond to one counts as another species, and so as another step. Whether such a layer would form, or last at a process's temperature, isn't tested here. Each reactant and product is at its lowest found, in a cell of its own with the whole layer.", "the_layer_alone_in_rev-vdW-DF2": {"copies_by_their_bonds": {"N to 2 Al and 1 Sc": 7, "N to 3 Al and 1 Sc": 4, "N to 3 Al and 2 Sc": 2, "N to 3 Al": 1}, "copies_under_a_slab_atom": 6, "it_rebuilds_the_face": "It moves atoms of the slab by up to about 1.8 Å."}, "search": "The learned potential PET-MAD began 18 scans and 40 guesses with the bonds half made, tried tops in 32 further arrangements of the spectators, and refined the lowest.", "known_errors": ["Against 15 barriers of small molecules on Ru, Rh, Ir and NiAl, derived from measurements (three are those of functionals that match molecular beams, one of them RPBE), the mean absolute error was 0.41 eV (46% of the mean size) in rev-vdW-DF2, 0.50 (55%) in r²SCAN+rVV10, 0.35 (39%) in optB88-vdW and 0.16 (18%) in RPBE. On average rev-vdW-DF2 put the 7 from the gas 0.56 eV (77%) too low, the 5 splittings on the surface 0.29 eV (31%) too low and the 3 recombinations 0.28 eV (22%) too high. In rev-vdW-DF2, 29 differences between them of over 0.2 eV (0.87 on average) were 58% off, and 86% had the right sign. So rev-vdW-DF2 missed our pass mark (0.2 eV and 25%, with differences under 50% off and 85% right in sign). RPBE met it. Trends between faces are barely tested. No measured case had a halogen, a precursor or a large ligand, or was on Mo or a silicide.", "In all 26 whole reactions that were checked against tabulated enthalpies (of metal halides, carbonyls and RuO₄), all four methods put the way from the gaseous precursor to the film too far uphill, by a mean 1.6 to 1.9 eV a molecule (47% to 57% of the mean size). Their spread doesn't show this error, and how it's shared among the steps is unknown.", "That check is of clean faces. Among spectators only two values were checked, water's binding among O on Ru and CO's barrier to burning among O on Rh (with 0.44 of a layer, against the measured 0.5), and the mean absolute error was 0.18 eV (20% of the mean size) in rev-vdW-DF2, 0.33 (37%) in r²SCAN+rVV10, 0.18 (21%) in optB88-vdW and 0.27 (30%) in RPBE. These are too few for a pass.", "A lower arrangement may exist. A fragment that is no step's reactant has seldom had such a start.", "Of 161 random states and tops on covered faces, a search twice as long from another seed found one lower by over 0.1 eV for 29 (18%), by 1.12 eV at most, and only a higher one for 25. It found one for 1 of the 2 that had none.", "In 14 random cases with no spin in the narrower cells, VASP's r²SCAN+rVV10 gave the saddles' heights over their two ends within 0.008 eV of this program's on average (1.0% of their mean size), and 0.04 eV at worst."], "outcome": "Its barrier is unknown, which doesn't show that the step is slow. At the top that was found, a spectator had reacted or been pushed off, or an atom of the slab had left its site. That may mean that the layer leaves it no room or reacts with it, or only that the search failed.", "notes": ["ScI* has no energy on this layer, as no calculation of it there had given one."], "notes_on_the_results": {"doubts": ["Sc*, with the layer, moves an atom of the slab by about 1.9 Å, so it doesn't simply lie on the face as that was cut.", "I*, with the layer, moves an atom of the slab by about 1.39 Å, so it doesn't simply lie on the face as that was cut."]}, "run_times": ["a search for a fragment's layers with the learned potential PET-MAD (84 atoms): 2,096 s on 16 vCPUs (AMD EPYC).", "anneals by molecular dynamics, and relaxations with a learned potential, and not DFT (78 atoms): 78 s on one shared H100.", "relaxations with a learned potential, and not DFT (78 atoms): 1 s on one shared H100.", "rev-vdW-DF2 relaxation of a slab in our DFT code, 4 runs (78 atoms): 49 to 89 s each on 16 vCPUs (AMD EPYC).", "rev-vdW-DF2 single point on a slab in our DFT code, with a search for lower electronic states, 4 runs (78 to 80 atoms): 13 to 254 s each on 16 vCPUs (AMD EPYC, Intel Xeon).", "a search for a fragment's poses with the learned potential PET-MAD (66 atoms): 146 s on 16 vCPUs (AMD EPYC).", "a search for a step's saddles with the learned potential PET-MAD, 2 runs (66 to 80 atoms): 480 to 503 s each on 16 vCPUs (AMD EPYC).", "a search for a fragment's poses among spectators with the learned potential PET-MAD (80 atoms): 391 s on 16 vCPUs (Intel Xeon).", "rev-vdW-DF2 search for a saddle and its ends in our DFT code, with the learned potential PET-MAD choosing the steps (80 atoms): 893 s on 16 vCPUs (Intel Xeon).", "r²SCAN+rVV10 single point on a slab in our DFT code, with a search for lower electronic states, 2 runs (78 to 80 atoms): 185 to 238 s each on 16 vCPUs (Intel Xeon).", "optB88-vdW single point on a slab in our DFT code, with a search for lower electronic states, 2 runs (78 to 80 atoms): 37 to 77 s each on 16 vCPUs (AMD EPYC, Intel Xeon).", "RPBE single point on a slab in our DFT code, with a search for lower electronic states, 2 runs (78 to 80 atoms): 22 to 27 s each on 16 vCPUs (AMD EPYC).", "rev-vdW-DF2 force constants of an adsorbate by finite differences in our DFT code (80 atoms): 294 s on 16 vCPUs (Intel Xeon)."]}